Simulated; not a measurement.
{"formula": "RuRh2Al3", "space_group": "P4/mmm", "property": "electric field gradients and quadrupole couplings", "method": {"name": "r²SCAN", "program": "dft", "known_error": "In our tests on 74 crystals, 83 quadrupole couplings of various elements lay typically 10% from the measured ones, and within 25% four times in five, though small ones can be far off."}, "notes": ["The gradients are for atoms at rest. Vzz is the tensor's principal value of largest size. A coupling is the size of eQVzz/h, for the isotope's tabulated quadrupole moment Q (Stone, IAEA, INDC(NDS)-0833, 2021). A site's number counts its element's sites in the structure's order."], "caution": "Some of these results are doubtful; see the notes after them.", "values": {"sites": {"Ru": {"Vzz_1e21_V_per_m2": 4.22, "asymmetry": 0.0, "isotope": "101Ru", "quadrupole_coupling_size_MHz": 46.9, "highest_NQR_line_MHz": 14.1}, "Rh": {"Vzz_1e21_V_per_m2": -1.84, "asymmetry": 0.0}, "Al1": {"Vzz_1e21_V_per_m2": 0.07, "asymmetry": 0.0, "Vzz_axis": "along c", "isotope": "27Al", "quadrupole_coupling_size_MHz": 0.244, "highest_NQR_line_MHz": 0.073}, "Al2": {"Vzz_1e21_V_per_m2": 0.16, "asymmetry": 0.0, "Vzz_axis": "along c", "isotope": "27Al", "quadrupole_coupling_size_MHz": 0.584, "highest_NQR_line_MHz": 0.175}}}, "structure": {"cell": {"a": 2.981, "c": 8.915}, "sites": [["Ru", "1a", 0, 0, 0], ["Rh", "2g", 0, 0, 0.3346], ["Al", "1d", 0.5, 0.5, 0.5], ["Al", "2h", 0.5, 0.5, 0.1605]], "relaxed_in": "r²SCAN", "starting_structure": "a calculated one from the Alexandria database"}, "ground_state": {"method": "r²SCAN", "program": "dft", "energy_above_hull_meV_per_atom": 11, "magnetic_order": "none"}, "notes_on_the_results": {"notes": ["By Löwdin's projections, Al1's p orbital along the axis of Vzz holds 0.72 electrons, and the two across it 0.72 each on average; Al2's p orbital along the axis of Vzz holds 0.71 electrons, and the two across it 0.72 each on average. These counts move charge from anions to cations, so they compare only between sites with like neighbours, and to about 0.03 electron. In our tests an imbalance of under 0.2 electron followed the gradient poorly.", "At Ru and Rh, a coarser mesh of k-points may change the gradient by up to a quarter, or by 0.04 × 10²¹ V/m² where it is small."]}, "run_times": {"this_property": ["r²SCAN single point with electric field gradients (6 atoms, 4,800 k-points): 7 s on 16 vCPUs (AMD EPYC).", "r²SCAN single point with electric field gradients (6 atoms, 2,250 k-points): 13 s on 4 vCPUs (AMD EPYC).", "r²SCAN single point (6 atoms, 1,152 k-points): 10 s on 4 vCPUs (AMD EPYC).", "Together these used 3.4 vCPU-minutes."]}}